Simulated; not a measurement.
{"formula": "Fe3Ge", "space_group": "Pm-3m", "property": "dilute substitutional solute", "of": {"solute": "P"}, "method": {"name": "r²SCAN supercell, relaxed in a fixed cell and corrected for its strain", "program": "dft", "known_error": "In pure non-magnetic metals, plain r²SCAN missed 22 measured heats of solution by 0.13 eV on average and up to 0.5, 32 changes of volume by 0.6 Å³ and up to 3.8, with transition metals' the worst, and 18 bindings with a vacancy by 0.07 eV and up to 0.2, and all three heats at saturation were 0.3 to 0.7 eV too high; no compound was checked; no magnet was checked in this functional."}, "notes": ["One atom of P took the place of one of Ge or Fe in a ferromagnetic supercell of 64 atoms that repeats every 10.4 Å, and the atoms were relaxed in the fixed cell. Each of two unlike sites was calculated.", "The remaining notes are on the crystal's structure and ground state.", "r²SCAN can give a metal moments that are too large, or that the real one lacks, and can choose the wrong order."], "values": {"replaces": "Ge", "heat_of_solution_from_its_element_eV": -0.52, "chemical_potential_of_the_replaced_atom_for_that_heat_from_its_element_eV": -0.2, "heat_of_solution_at_saturation_eV": 0.43, "change_of_volume_Å3_per_solute_atom": -1.7}, "structure": {"cell": {"a": 3.663}, "sites": [["Fe", "3c", 0, 0.5, 0.5], ["Ge", "1a", 0, 0, 0]], "relaxed_in": "r²SCAN", "starting_structure": "a calculated one from the Materials Project"}, "ground_state": {"method": "r²SCAN", "program": "dft", "energy_above_hull_meV_per_atom": 0, "magnetic_order": "ferromagnetic"}, "notes_on_the_results": {"notes": ["Its heat of solution on Ge is −0.52 eV, counted from black P (space group Cmce; measured enthalpies usually start from red P or else from white P, which lies higher), so dissolving it gives off heat. That is for the growth of the host that favours the solute most, with a chemical potential, counted from the element at 0 K, of −0.20 eV for Ge, in equilibrium with solid Fe₉Ge (structure by analogy). The heat would be 1.37 eV on Fe, in the growth that favours each. So those differences needn't be site preferences. The P prefers the site of Ge to that of Fe by 1.96 eV where the host is grown poorest in Ge, and the site of Ge to that of Fe by 1.69 eV where it is poorest in Fe. At saturation the heat on Ge is 0.43 eV, with chemical potentials, counted from the elements at 0 K, of −0.96 eV for P and −0.20 eV for Ge, in equilibrium with solid Fe₃P from the Materials Project. The higher the heat at saturation, the less dissolves.", "With the P on Ge, relaxing moves the nearest atoms: 12 Fe by 0.02 Å inwards. The P stays on the site, and as nearest neighbours has 12 Fe at 2.57 Å. By the cell's stress and the host's bulk modulus, each atom of P would shrink the crystal by 1.7 Å³, or 14% of a mean atom's volume. The P has next to no moment. It changes the crystal's net moment by +0.85 μB.", "On Fe the P would change the volume by +2.8 Å³, and has 8 Fe at 2.54 Å and 4 Ge at 2.68 Å.", "No site between the atoms was calculated. Each cell was relaxed again after the P had been pushed 0.3 Å off its place, so that no symmetry could hold it. That gained no more than 0.02 eV. A lower form may still have been missed. Zero-point motion and the entropy of vibrations are left out."]}, "run_times": {"this_property": ["Choice of a supercell: 2 s on 16 vCPUs (AMD EPYC).", "r²SCAN single point, 3 runs (4 atoms, 3,456 k-points, spin-polarised): 7 to 13 s each on 4 vCPUs (AMD EPYC), summing to 32 s.", "r²SCAN single point, 2 runs (64 atoms, 6×6×6 k-mesh, spin-polarised): 1.8 to 3.1 min each on 16 vCPUs (AMD EPYC).", "r²SCAN relaxation in a fixed cell, 6 runs (64 atoms, 3×3×3 k-mesh, spin-polarised): from 31 s (3 steps) to 5.7 min (5 steps) on 16 vCPUs, summing to 13 min.", "Together these used 4.9 vCPU-hours.", "Its runs, timed or not, include those on the perfect crystal, but not any shared ones behind its elements' energies and its competing phases."]}}